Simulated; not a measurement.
{"formula": "SrCuP2", "space_group": "Cmcm", "property": "electric field gradients and quadrupole couplings", "method": {"name": "r²SCAN", "program": "dft", "known_error": "In our tests on 74 crystals, 83 quadrupole couplings of various elements lay typically 10% from the measured ones, and within 25% four times in five, though small ones can be far off."}, "notes": ["The gradients are for atoms at rest. Vzz is the tensor's principal value of largest size. A coupling is the size of eQVzz/h, for the isotope's tabulated quadrupole moment Q (Stone, IAEA, INDC(NDS)-0833, 2021). A site's number counts its element's sites in the structure's order."], "caution": "Some of these results are doubtful; see the notes after them.", "structure": {"cell": {"a": 4.374, "b": 15.938, "c": 4.301}, "sites": [["Sr", "4c", 0, 0.1047, 0.25], ["Cu", "4c", 0, 0.3176, 0.25], ["P", "4c", 0, 0.4682, 0.25], ["P", "4c", 0, 0.7499, 0.25]], "relaxed_in": "r²SCAN", "starting_structure": "a calculated one from the Alexandria database"}, "values": {"sites": {"Sr": {"Vzz_1e21_V_per_m2": 1.4, "asymmetry": 0.19, "isotope": "87Sr", "quadrupole_coupling_size_MHz": 10.3, "highest_NQR_line_MHz": 1.72}, "Cu": {"Vzz_1e21_V_per_m2": -1.2, "asymmetry": 0.35, "Vzz_axis": "along b (towards a neighbouring P)", "isotope": "63Cu", "quadrupole_coupling_size_MHz": 6.39, "highest_NQR_line_MHz": 3.26}, "P1": {"Vzz_1e21_V_per_m2": 11.9, "asymmetry": 0.35}, "P2": {"Vzz_1e21_V_per_m2": -8.2, "asymmetry": 0.16}}}, "ground_state": {"method": "r²SCAN", "program": "dft", "energy_above_hull_meV_per_atom": 90, "magnetic_order": "none"}, "notes_on_the_results": {"notes": ["At Cu, a coarser mesh of k-points changes the gradient by 13%.", "By Löwdin's projections, Cu's d orbitals hold 9.67 electrons, and dxy + dx²−y² − (dxz + dyz)/2 − dz² is −0.04, with z along the axis of Vzz. These counts move charge from anions to cations, so they compare only between sites with like neighbours, and to about 0.03 electron. A positive imbalance makes Vzz more positive, but uneven p orbitals, which aren't counted, often outweigh it.", "At Sr, P1 and P2, a coarser mesh of k-points may change the gradient by up to a quarter, or by 0.04 × 10²¹ V/m² where it is small."]}, "run_times": {"this_property": ["r²SCAN single point with electric field gradients, 2 runs (8 atoms): 6 s (1,200 k-points) and 15 s (2,700 k-points) on 16 vCPUs (AMD EPYC).", "r²SCAN single point (8 atoms, 576 k-points): 23 s on 4 vCPUs (AMD EPYC).", "Together these used 7.1 vCPU-minutes."]}}